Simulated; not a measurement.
{"what": "Decomposition of CH2CCH2 in the gas", "formula": "C3H4", "about": "The first step by which one uncharged molecule falls into two, in the gas, which competes with atomic layer deposition. Routes of several steps, chains of radicals, reactions between molecules and those on surfaces weren't searched, and any of them can be far faster. The molecule is a precursor, a co-reactant or a possible by-product of a cycle that deposits a conductor, and may never have been made. Formulas show which atoms are joined, and no multiple bonds.", "method": {"program": "The DFT code, in Gaussian basis sets, with all electrons and scalar relativity (X2C), but for the values that are marked as in plane waves.", "search": "The learned potential OrbMol-v2 searched each species' shapes, conformers and spins. It also ranked the breaking of every bond outside a ring, and the usual eliminations, in which an atom or group moves through a ring of up to six to another that then leaves. It sought the saddles of up to six with low products. DFT followed the loss of each ligand from a metal, and what the potential found likeliest of the rest. Retro-ene steps, those that break two bonds of a ring, and most within one alkyl group weren't searched.", "structures": "The lowest few forms of each low spin, and the saddles, were relaxed in PBE0-D3(BJ), which also gave the harmonic vibrations. That used x2c-TZVPPall on C and H, and the energies' basis on other atoms.", "energies": "Single points on those structures, each with a search for lower electronic states, in x2c-TZVPPall (quadruple zeta from K on) with added diffuse functions, and with no counterpoise correction. Open shells are unrestricted, and so is a singlet where that lowers it. Each species has the spin that is lowest in ωB97M-V, which is the main method, and a saddle has the molecule's. ωB97M(2) is a double hybrid, which can fail badly for a partly filled d shell.", "CCSD(T)": "On restricted Hartree–Fock orbitals, in x2c-TZVPPall, plus MP2's change on going to x2c-QZVPPall with added diffuse functions. Hf to Hg instead have cc-pwCVTZ-PP and cc-pwCVQZ-PP, with core potentials. The valence is correlated, with any shells just under it. It isn't extrapolated to a complete basis.", "plane_waves": "Four functionals that are used on metals' surfaces are shown for comparison, and enter no rate. They are PAW single points on the same structures and spins, with 10 Å or more between periodic images, and cutoffs centred on 510 or 570 eV. RPBE has no dispersion, and optB88-vdW is close kin to rev-vdW-DF2, so their agreement shows little.", "thermal_terms": "An ideal gas of rigid rotors with unscaled harmonic vibrations, in one conformer. The entropy of modes under about 100 cm⁻¹ is damped by Grimme's formula. All the methods share these terms, and the spin–orbit shift.", "charges_and_bond_orders": "Intrinsic charges come from the DFT code's own form of intrinsic atomic orbitals, and bond orders are Wiberg–Mayer indices in similar orbitals.", "rates": "A channel with a saddle has transition-state theory's rate, with no tunnelling. One without is a rough ceiling, as no path was calculated: the equilibrium constant, times the rate at which its products would rejoin at every collision of hard spheres 5 Å across. That ceiling and kT/h cap every channel. A barrier to rejoining, a change of spin or the need to line up can make the real rate lower by powers of ten. Each is then slowed to 100 Pa of N2 by Lindemann and Hinshelwood's formula, with strong collisions and harmonic states. They're forward rates alone, and an error of 10 kJ/mol changes one 8-fold at 300 °C. The shared entropies' error can be tenfold too, and isn't in the spread."}, "check_against_measurements": "On 36 measured main-group bond enthalpies (nearly all to H, halogens or alkyls, and none of them to Ga or In), ωB97M-V is off by a mean of 10 kJ/mol (3.1%), and passes the marks that were set beforehand. Against 5 measured rates of silanes' and aluminium alkyls' eliminations at high pressure, the rates were off by a mean factor of 18.1 in ωB97M-V, 19.8 in PBE0-D3(BJ) and 86.0 in r²SCAN-D4. As free-energy barriers, in ωB97M-V, 8 differences between them of over 0.2 eV (0.68 on average) were 29% off, and 100% had the right sign. So ωB97M-V missed our pass mark (tenfold, with differences under 50% off and 85% right in sign). No transition metal's rate was checked, nor the slowing at low pressure.", "searched": {"starts_of_the_molecule": 32, "channels_ranked_by_the_learned_potential": 2, "saddles_sought": 0, "saddles_that_it_found": 0}, "doubts": ["A molecule with a ring or a multiple bond often falls apart fastest by a shift of hydrogen, a retro-ene step or its ring's opening, which the total lacks."], "channels": [{"reaction": "CH2CCH2 → CH2CCH + H", "how": "a covalent bond breaks", "products_less_the_molecule": {"enthalpy_at_298_K_kJ_per_mol": {"ωB97M-V": 383.7, "PBE0-D3(BJ)": 371.6, "r²SCAN-D4": 363.7, "ωB97M(2)": 380.3, "CCSD(T)": 379.2}, "agreement": "They agree on its sign, and span 20 kJ/mol, or 5% of ωB97M-V's.", "the_same_in_plane_waves": {"rev-vdW-DF2": 381.9, "r²SCAN+rVV10": 363.4, "optB88-vdW": 377.3, "RPBE": 361.1}, "PBE0-D3(BJ)_entropy_at_298_K_and_1_bar_J_per_mol_K": 126}, "ceiling_on_the_forward_rate_at_300_°C": {"log10_per_s_in_100_Pa_of_N2": {"ωB97M-V": -18.3, "PBE0-D3(BJ)": -17.3, "r²SCAN-D4": -16.7, "ωB97M(2)": -18.1, "CCSD(T)": -18.0}, "in_ωB97M-V": {"at_high_pressure": {"log10_per_s": -17.6, "Arrhenius_energy_kJ_per_mol": 387, "log10_of_the_prefactor_per_s": 17.6}, "log10_of_the_share_of_10_Pa_of_this_reactant_that_this_step_alone_would_split_at_equilibrium": -12.1}}}], "these_channels_together": {"conditions": "10 Pa of the vapour in 100 Pa of N2. In ωB97M-V at 300 °C the fastest is CH2CCH2 → CH2CCH + H, which has only a ceiling. It's for single molecules, with no oligomer counted.", "fastest_of_them_at_300_°C": "the same in every method", "log10_of_the_ceiling_on_the_forward_rate_per_s": {"100 °C": {"ωB97M-V": -36.7, "PBE0-D3(BJ)": -35.1, "r²SCAN-D4": -34.0, "ωB97M(2)": -36.3, "CCSD(T)": -36.1}, "200 °C": {"ωB97M-V": -25.5, "PBE0-D3(BJ)": -24.3, "r²SCAN-D4": -23.5, "ωB97M(2)": -25.2, "CCSD(T)": -25.1}, "300 °C": {"ωB97M-V": -18.3, "PBE0-D3(BJ)": -17.3, "r²SCAN-D4": -16.7, "ωB97M(2)": -18.1, "CCSD(T)": -18.0}, "400 °C": {"ωB97M-V": -13.3, "PBE0-D3(BJ)": -12.5, "r²SCAN-D4": -12.0, "ωB97M(2)": -13.1, "CCSD(T)": -13.0}}, "spread_across_methods_in_powers_of_ten": {"100 °C": 2.7, "200 °C": 2.0, "300 °C": 1.6, "400 °C": 1.3}, "°C_at_which_the_ceiling_on_the_forward_rate_reaches_0.01_per_s": {"ωB97M-V": "over 800", "PBE0-D3(BJ)": "over 800", "r²SCAN-D4": "over 800", "ωB97M(2)": "over 800", "CCSD(T)": "over 800"}, "°C_at_which_CH2CCH2 → CH2CCH + H_alone_would_split_1%_of_10_Pa_of_its_reactant_at_equilibrium": {"ωB97M-V": "over 800", "PBE0-D3(BJ)": "over 800", "r²SCAN-D4": "over 800", "ωB97M(2)": "over 800", "CCSD(T)": "over 800"}}, "species": [{"species": "CH2CCH2", "spin_in_ωB97M-V": "singlet", "in_PBE0-D3(BJ)": {"bond_lengths_Å": {"C–H": [1.08], "C–C": [1.3]}, "dipole_moment_D": 0.0, "highest_filled_level_eV": -7.74, "orbital_gap_eV": 7.66, "zero_point_energy_kJ_per_mol": 144.9, "entropy_at_298_K_J_per_mol_K": 242, "atoms_Å": "C 0.000 0.000 0.000; H -0.101 0.753 0.773; H -0.840 -0.154 -0.668; C 1.090 -0.696 -0.121; C 2.181 -1.391 -0.241; H 2.994 -1.053 -0.872; H 2.307 -2.331 0.285"}}, {"species": "CH2CCH", "spin_in_ωB97M-V": "doublet", "in_PBE0-D3(BJ)": {"bond_lengths_Å": {"C–H": [1.06, 1.08], "C–C": [1.22, 1.36]}, "atoms_Å": "C 0.000 0.000 0.000; H -0.911 0.414 0.360; C 1.045 -0.475 -0.413; C 2.213 -1.006 -0.875; H 3.077 -1.087 -0.229; H 2.295 -1.357 -1.895"}}, {"species": "H", "spin_in_ωB97M-V": "doublet"}], "relaxed_again_in_plane_waves": {"method": "From the same search, relaxed in rev-vdW-DF2 with the spin held, and with vibrations by finite differences. Its entropy is harmonic, at 1 bar, with softer modes raised to 50 cm⁻¹.", "species": [{"species": "CH2CCH2", "in_rev-vdW-DF2": {"spin": "singlet", "entropy_at_298_K_J_per_mol_K": 244, "wavenumbers_cm⁻¹_(imaginary_as_negative)": "355 355 821 821 858 980 980 1084 1376 1432 1993 3036 3040 3109 3109"}}]}, "run_times": ["search over shapes, conformers and spins, with the learned potential OrbMol-v2, 2 runs (6 to 7 atoms): 12 to 23 s each on 4 vCPUs (AMD EPYC).", "rev-vdW-DF2 relaxations and vibrations in plane waves, in the DFT code (7 atoms): 282 s on 8 vCPUs (AMD EPYC).", "single points in four functionals in plane waves, in the DFT code, 4 runs (1 to 7 atoms): 65 to 92 s each on 8 vCPUs (AMD EPYC).", "PBE0-D3(BJ) relaxations and vibrations, in the DFT code, 3 runs (1 to 7 atoms): 3 to 40 s each on 4 vCPUs (AMD EPYC).", "single points in four functionals, with PBE0's charges and bond orders, in the DFT code, 3 runs (1 to 7 atoms): 4 to 23 s each on 4 vCPUs (AMD EPYC).", "survey of the ways to fall apart, with the learned potential OrbMol-v2 (7 atoms): 17 s on 4 vCPUs (AMD EPYC).", "CCSD(T) in a triple-zeta basis, and MP2 in a quadruple-zeta one, in the DFT code, 3 runs (1 to 7 atoms): 2 to 18 s each on 4 vCPUs (AMD EPYC)."]}